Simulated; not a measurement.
{"material": "amorphous SiO₂/largely crystalline HfO₂ with an oxide layer of 75% Mg and 25% Ba", "family": "dipole layers between amorphous silica and largely crystalline hafnia", "design": {"dopant": "Mg", "codopant": "Ba", "share": 25}, "added_cations_1e14_per_cm2": {"Ba": 1.81, "Mg": 5.44}, "method": "Learned potentials made this structure. NEP89 quenched the two films, and PET-MAD relaxed them, and then, with every mass set to 25 u, melted the middle of the stack at 5000 K, held it at 3200 K for 4.5 ps, cooled it to 1400 K in 9 ps and then to 100 K, and relaxed it. r²SCAN at 500 eV (PAW, Γ point, dipole correction) then relaxed it for up to 12 steps, towards 0.12 eV/Å. Atoms tagged 0 stayed where the potentials put them, and those tagged 2 moved as one body. The undoped stacks' and crystalline oxides' values were calculated beforehand in the DFT code, with the same PAW files. A threshold shift is the vacuum step of a blank, which is the same stack with a layer of HfO₂, less this stack's.", "check_against_measurements": "This method missed its check: for six elements, differences between mean shifts were 0.32 V off, where 0.25 was allowed and predicting no change gives 0.44. That supports a large change's direction, and not its size. The other quantities are unchecked. No measured shift was compared for Ba.", "limits": "There is no silicon channel, gate metal or fixed charge, and the layer was put at the interface by hand. The potentials have no explicit long-range electrostatics. PET-MAD's energies favour large dipoles more than r²SCAN's do, so it probably exaggerates differences between layers. The slab's free faces can set its gap. The melt's height is fixed by an assumed volume for each oxide, which the added thickness mostly repeats.", "note": "This is one small glass. Its step scatters from glass to glass by 0.6 to 1.2 V, depending on the layer, so only the mean of many is a prediction. A state's shares are as the DFT code divides it among the atoms, and another division would give other shares.", "zero_of_the_shifts": "The blank only adds HfO₂ to HfO₂, which should shift nothing, yet its vacuum step lies 0.26 ± 0.05 V from that of the stack with no layer, for an unknown cause. So the zero of these shifts is unsure by about that much, and those from the blank were mostly more negative than the measured ones.", "threshold_shift_of_all_cells_V": {"mean": -0.705, "standard_error": 0.079, "cells": 128, "mean_from_the_stack_with_no_layer": -0.441}, "r2SCAN": {"vacuum_step_hafnia_less_silica_eV": -1.451, "slab_gap_eV": 3.614, "highest_filled_state_shares": {"O": 0.95, "Si": 0.04, "Hf": 0.01, "Mg": 0.01, "Ba": 0.0}, "lowest_empty_state_shares": {"O": 0.4, "Si": 0.0, "Hf": 0.6, "Mg": 0.0, "Ba": 0.0}, "threshold_shift_V": -0.05, "largest_force_left_eV_per_angstrom": 0.113, "dopants": {"Ba": {"effective_coordination_number": 6.23, "oxygen_bond_angstrom": 2.855, "share_of_its_oxygens_on_Si": 0.8, "share_of_its_oxygens_on_Hf": 0.4}, "Mg": {"effective_coordination_number": 4.36, "oxygen_bond_angstrom": 2.016, "share_of_its_oxygens_on_Si": 0.9, "share_of_its_oxygens_on_Hf": 0.24}}, "Si_O_Si_bridges": 37, "oxygens_on_one_Si": 22, "O_O_bonds": 0}, "structure_from_the_learned_potentials": {"cell_angstrom": [10.5, 10.5, 28.0], "elements": "O Si O O O O Si O O O Si O O O Si O O Si O Si O Si O O O Si O Si Si O Si Si O O O O Si O O O O O Si O O O O O Si Si Si Si O O O O O O O O Si O O Si Si Si O O Si O Si O O Hf O Hf Hf Hf Hf O Hf O Hf Hf O O Hf O Hf O Hf O Hf O O Hf O O O Hf O Hf O O O O O O O O O O Hf O O O O O O O O O O O Hf Hf Hf O Hf O O Hf O O O O Hf O Hf O Hf O O O Mg Mg Mg Ba O Mg O O Mg O O Ba O O O Mg", "tags": "0101000010011010010001010111010000100011110111101101010110111110100100111122112212211212121122221111122122211221212221111222122111121211122221211111111111111111", "positions_angstrom": [[2.121, 7.28, 5.009], [6.746, 9.333, 9.593], [10.264, 1.556, 7.744], [8.682, 1.23, 12.468], [2.691, 8.242, 7.498], [8.355, 8.876, 6.564], [4.831, 10.38, 5.893], [0.05, 10.174, 5.783], [5.106, 4.188, 10.816], [6.27, 8.581, 8.131], [0.687, 0.964, 6.52], [3.388, 10.196, 12.022], [2.593, 9.493, 14.341], [10.127, 7.461, 5.38], [3.903, 9.423, 13.412], [0.096, 8.623, 7.796], [5.405, 4.219, 6.159], [4.998, 5.529, 9.981], [1.073, 3.748, 7.349], [0.381, 2.865, 8.503], [3.674, 9.359, 5.314], [8.827, 2.839, 12.679], [3.021, 3.514, 5.486], [7.586, 8.592, 10.9], [0.8, 4.905, 5.025], [6.449, 6.76, 14.473], [7.801, 6.412, 15.369], [9.704, 3.221, 15.56], [0.868, 6.426, 5.593], [3.537, 6.251, 10.189], [1.425, 3.586, 5.774], [3.498, 0.993, 8.115], [4.831, 1.484, 5.419], [4.603, 10.494, 7.485], [7.422, 0.262, 9.53], [6.742, 6.724, 6.402], [9.913, 8.779, 6.334], [4.023, 2.496, 7.717], [3.271, 0.604, 9.647], [4.262, 7.928, 13.022], [2.1, 1.438, 15.485], [8.689, 6.42, 12.185], [6.857, 8.356, 6.646], [6.957, 7.98, 13.385], [6.112, 6.488, 10.632], [1.21, 2.489, 9.883], [5.876, 5.633, 13.447], [1.055, 6.288, 7.211], [2.046, 6.398, 10.798], [8.294, 7.948, 12.337], [1.317, 7.613, 8.101], [1.521, 0.207, 14.572], [0.813, 2.128, 5.37], [2.006, 6.7, 12.354], [2.126, 0.716, 7.263], [5.266, 1.427, 11.196], [7.346, 0.574, 15.353], [6.137, 9.443, 5.65], [9.781, 3.733, 9.366], [1.349, 7.496, 9.727], [4.344, 0.213, 10.821], [10.3, 3.344, 12.093], [3.392, 3.776, 13.385], [5.452, 5.758, 6.772], [0.338, 3.742, 10.658], [3.242, 7.932, 5.981], [4.287, 6.706, 6.165], [5.247, 9.391, 10.382], [4.372, 2.923, 6.174], [5.309, 5.519, 8.379], [5.866, 1.066, 14.725], [9.412, 8.949, 12.926], [6.045, 2.223, 13.684], [7.948, 5.887, 17.275], [2.494, 3.387, 20.97], [4.244, 4.802, 21.456], [4.036, 6.066, 16.841], [9.407, 3.296, 18.842], [4.244, 10.049, 21.469], [5.998, 5.914, 21.176], [5.956, 8.802, 18.891], [9.493, 3.384, 20.974], [0.744, 4.799, 21.456], [2.639, 8.414, 18.715], [3.255, 4.048, 17.003], [2.494, 0.662, 21.173], [9.309, 8.42, 18.804], [4.243, 8.675, 22.941], [0.644, 0.337, 17.324], [7.74, 3.426, 22.928], [4.029, 0.725, 17.556], [0.625, 3.924, 15.212], [9.495, 2.133, 22.558], [2.493, 8.636, 20.986], [4.24, 3.43, 22.927], [0.745, 10.047, 21.469], [9.282, 9.675, 17.277], [7.779, 9.878, 19.356], [0.731, 4.168, 19.213], [2.581, 3.552, 15.116], [7.396, 2.33, 18.272], [7.746, 4.799, 21.459], [0.743, 6.234, 22.987], [4.496, 2.229, 18.792], [4.244, 0.99, 22.986], [5.991, 3.389, 20.972], [5.991, 8.637, 20.986], [0.411, 9.898, 15.471], [2.572, 9.775, 17.259], [0.744, 0.989, 22.988], [0.747, 3.428, 22.926], [2.089, 1.631, 18.148], [2.494, 7.38, 22.565], [4.192, 4.711, 19.39], [7.749, 6.233, 22.989], [9.494, 0.656, 21.178], [5.996, 0.662, 21.175], [7.389, 7.468, 18.437], [7.831, 4.657, 19.294], [8.79, 3.35, 14.224], [0.713, 9.406, 19.081], [9.495, 5.912, 21.171], [9.492, 8.633, 20.984], [4.244, 6.235, 22.985], [5.939, 3.667, 18.813], [7.742, 10.047, 21.471], [5.994, 2.137, 22.556], [5.965, 10.275, 17.536], [2.632, 3.426, 18.828], [9.83, 1.428, 18.511], [4.852, 1.534, 15.945], [2.495, 2.138, 22.555], [4.16, 9.886, 19.354], [2.493, 5.914, 21.171], [5.981, 5.031, 17.343], [5.144, 10.236, 14.038], [7.867, 0.622, 17.346], [7.744, 0.988, 22.991], [9.496, 7.38, 22.565], [0.744, 8.675, 22.941], [5.996, 7.382, 22.567], [2.289, 6.874, 17.587], [7.739, 8.674, 22.942], [9.106, 4.076, 16.875], [5.669, 7.931, 11.751], [7.195, 1.541, 11.032], [9.264, 0.165, 14.121], [0.565, 7.001, 14.588], [0.715, 0.708, 13.3], [3.758, 5.934, 13.347], [1.225, 5.033, 10.544], [2.935, 5.694, 15.136], [4.915, 3.049, 12.365], [5.298, 7.09, 15.582], [9.716, 1.652, 16.007], [0.37, 10.311, 11.063], [9.696, 6.785, 17.781], [7.703, 3.416, 11.687], [4.541, 7.515, 18.354], [7.084, 5.244, 11.835]]}, "structure_after_r2SCAN": {"cell_angstrom": [10.5, 10.5, 28.0], "elements": "O Si O O O O Si O O O Si O O O Si O O Si O Si O Si O O O Si O Si Si O Si Si O O O O Si O O O O O Si O O O O O Si Si Si Si O O O O O O O O Si O O Si Si Si O O Si O Si O O Hf O Hf Hf Hf Hf O Hf O Hf Hf O O Hf O Hf O Hf O Hf O O Hf O O O Hf O Hf O O O O O O O O O O Hf O O O O O O O O O O O Hf Hf Hf O Hf O O Hf O O O O Hf O Hf O Hf O O O Mg Mg Mg Ba O Mg O O Mg O O Ba O O O Mg", "tags": "0101000010011010010001010111010000100011110111101101010110111110100100111122112212211212121122221111122122211221212221111222122111121211122221211111111111111111", "positions_angstrom": [[2.121, 7.28, 5.009], [6.794, 9.365, 9.534], [10.264, 1.556, 7.744], [8.645, 1.268, 12.275], [2.691, 8.242, 7.498], [8.355, 8.876, 6.564], [4.831, 10.38, 5.893], [0.05, 10.174, 5.783], [5.137, 4.302, 10.793], [6.27, 8.581, 8.131], [0.687, 0.964, 6.52], [3.52, 10.326, 12.026], [2.49, 9.437, 14.169], [10.127, 7.461, 5.38], [3.878, 9.422, 13.358], [0.096, 8.623, 7.796], [5.405, 4.219, 6.159], [4.992, 5.627, 9.952], [1.073, 3.748, 7.349], [0.381, 2.865, 8.503], [3.674, 9.359, 5.314], [8.791, 2.876, 12.504], [3.021, 3.514, 5.486], [7.66, 8.615, 10.777], [0.8, 4.905, 5.025], [6.338, 6.82, 14.318], [7.693, 6.425, 15.166], [9.642, 3.307, 15.318], [0.868, 6.426, 5.593], [3.542, 6.353, 10.211], [1.425, 3.586, 5.774], [3.498, 0.993, 8.115], [4.831, 1.484, 5.419], [4.603, 10.494, 7.485], [7.507, 0.279, 9.428], [6.742, 6.724, 6.402], [9.913, 8.779, 6.334], [4.023, 2.496, 7.717], [3.194, 0.52, 9.606], [4.233, 7.947, 12.902], [2.194, 1.468, 15.056], [8.63, 6.404, 12.079], [6.857, 8.356, 6.646], [6.904, 8.026, 13.241], [6.129, 6.587, 10.538], [1.223, 2.486, 9.868], [5.777, 5.686, 13.309], [1.055, 6.288, 7.211], [2.018, 6.43, 10.766], [8.267, 7.93, 12.232], [1.317, 7.613, 8.101], [1.476, 0.227, 14.249], [0.813, 2.128, 5.37], [1.928, 6.74, 12.306], [2.126, 0.716, 7.263], [5.224, 1.56, 10.853], [7.3, 0.664, 15.161], [6.137, 9.443, 5.65], [9.799, 3.751, 9.355], [1.31, 7.511, 9.716], [4.349, 0.262, 10.728], [10.3, 3.397, 12.054], [3.265, 3.822, 13.079], [5.452, 5.758, 6.772], [0.38, 3.755, 10.627], [3.242, 7.932, 5.981], [4.287, 6.706, 6.165], [5.309, 9.471, 10.339], [4.372, 2.923, 6.174], [5.309, 5.519, 8.379], [5.801, 1.1, 14.566], [9.369, 8.941, 12.812], [5.926, 2.118, 13.382], [7.748, 5.851, 17.037], [2.215, 3.35, 20.638], [3.965, 4.764, 21.124], [3.88, 6.059, 16.588], [9.133, 3.238, 18.539], [3.964, 10.012, 21.137], [5.719, 5.876, 20.843], [5.673, 8.732, 18.564], [9.214, 3.347, 20.642], [0.464, 4.762, 21.124], [2.376, 8.43, 18.385], [3.052, 4.049, 16.72], [2.214, 0.624, 20.841], [9.07, 8.406, 18.482], [3.964, 8.638, 22.609], [0.387, 0.354, 17.032], [7.461, 3.389, 22.596], [3.796, 0.749, 17.194], [0.52, 4.08, 14.956], [9.216, 2.096, 22.226], [2.214, 8.598, 20.654], [3.961, 3.392, 22.594], [0.466, 10.01, 21.137], [9.048, 9.64, 16.931], [7.494, 9.852, 19.033], [0.454, 4.14, 18.905], [2.449, 3.587, 14.798], [7.14, 2.306, 17.998], [7.467, 4.762, 21.127], [0.464, 6.196, 22.654], [4.195, 2.187, 18.509], [3.965, 0.953, 22.654], [5.712, 3.352, 20.64], [5.712, 8.6, 20.654], [0.306, 10.0, 15.166], [2.324, 9.8, 16.954], [0.465, 0.952, 22.655], [0.468, 3.391, 22.594], [1.802, 1.669, 17.756], [2.215, 7.343, 22.233], [3.929, 4.691, 19.062], [7.47, 6.196, 22.657], [9.214, 0.619, 20.846], [5.717, 0.625, 20.843], [7.161, 7.446, 18.153], [7.564, 4.62, 18.979], [8.648, 3.371, 14.044], [0.458, 9.396, 18.796], [9.216, 5.874, 20.839], [9.213, 8.596, 20.652], [3.965, 6.197, 22.653], [5.659, 3.616, 18.478], [7.463, 10.01, 21.139], [5.715, 2.1, 22.224], [5.684, 10.193, 17.199], [2.352, 3.422, 18.501], [9.494, 1.352, 18.225], [4.863, 1.706, 15.788], [2.216, 2.101, 22.223], [3.898, 9.875, 19.018], [2.214, 5.876, 20.838], [5.772, 4.995, 17.041], [5.069, 10.176, 14.142], [7.579, 0.547, 17.171], [7.465, 0.951, 22.659], [9.216, 7.342, 22.233], [0.465, 8.638, 22.609], [5.717, 7.345, 22.235], [2.063, 6.947, 17.155], [7.46, 8.636, 22.61], [8.943, 4.08, 16.621], [5.637, 7.995, 11.651], [7.15, 1.642, 10.843], [9.224, 0.17, 13.896], [0.575, 7.101, 14.595], [0.703, 0.657, 12.94], [3.706, 5.946, 13.103], [1.305, 5.018, 10.468], [2.904, 5.697, 14.867], [4.78, 3.035, 12.154], [5.216, 7.172, 15.457], [9.854, 1.764, 15.733], [-0.009, 10.278, 10.741], [9.504, 6.755, 17.552], [7.707, 3.464, 11.487], [4.247, 7.439, 18.178], [7.017, 5.253, 11.728]]}, "run_times": ["melt and quench of 2 cells with the learned potential PET-MAD, 64 runs (160 atoms): 1,922 to 4,741 s each on 4 vCPUs (AMD EPYC, Intel Xeon).", "r²SCAN relaxation, 128 runs (160 atoms): 96 to 1,049 s each on 16 vCPUs (AMD EPYC, Intel Xeon).", "HSE06 single point, 4 runs (160 atoms): 416 to 700 s each on 16 vCPUs (AMD EPYC, Intel Xeon)."]}